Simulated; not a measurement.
{"formula": "C10H10ClCrNO3", "space_group": "P-1", "property": "spin–orbit splittings at the band edges", "method": {"name": "r²SCAN with spin–orbit coupling", "program": "dft", "known_error": "In our tests on 11 semiconductors with no atom heavier than tellurium, r²SCAN's split-off energies were typically 5% under the measured ones (in Carrier and Wei, arXiv:cond-mat/0403409), while its gaps are usually too narrow, and its spin splittings have had only one test against measurement (Sakano et al., arXiv:1205.3005)."}, "notes": ["The bands, and so the gap, were made self-consistent with spin–orbit coupling, with no atom moved.", "The crystal has an inversion, which with time reversal keeps every level twofold, so no band's spins are split.", "Coordinates of k are in the reciprocal axes of the conventional cell.", "The remaining notes are on the crystal's structure and ground state.", "In a crystal of molecules, the gap in r²SCAN+rVV10 was typically 35 to 45% narrower than by G₀W₀ in our tests."], "values": {"r²SCAN_gap_without_the_coupling_eV": 2.48, "r²SCAN_gap_with_the_coupling_eV": 2.47, "valence_top_at": "zone-boundary point k = (0, 0.5, 0)", "conduction_bottom_at": "Γ", "valence_spin_splitting_meV": 0, "valence_spin_splitting_coefficient_α_eV_Å": 0, "conduction_spin_splitting_meV": 0, "conduction_spin_splitting_coefficient_α_eV_Å": 0}, "structure": {"cell": {"a": 6.54, "b": 7.843, "c": 11.403, "alpha": 106.2, "beta": 100.4, "gamma": 93.04}, "sites": [["N", "2i", 0.2055, 0.1421, 0.1578], ["H", "2i", 0.0553, 0.7035, 0.0625], ["H", "2i", 0.0867, 0.1679, 0.541], ["H", "2i", 0.1522, 0.634, 0.369], ["H", "2i", 0.2546, 0.1317, 0.9836], ["H", "2i", 0.271, 0.609, 0.9004], ["H", "2i", 0.2921, 0.076, 0.3774], ["H", "2i", 0.3295, 0.594, 0.6876], ["H", "2i", 0.3335, 0.0702, 0.1683], ["H", "2i", 0.3738, 0.7675, 0.4692], ["H", "2i", 0.3344, 0.5391, 0.4611], ["Cr", "2i", 0.393, 0.1805, 0.7689], ["C", "2i", 0.018, 0.7314, 0.9739], ["C", "2i", 0.0408, 0.1989, 0.4537], ["C", "2i", 0.0822, 0.7177, 0.7691], ["C", "2i", 0.0956, 0.1892, 0.2508], ["C", "2i", 0.1357, 0.6798, 0.8839], ["C", "2i", 0.1366, 0.7075, 0.5624], ["C", "2i", 0.1547, 0.1779, 0.0497], ["C", "2i", 0.1564, 0.1475, 0.3631], ["C", "2i", 0.1954, 0.6671, 0.6728], ["C", "2i", 0.2555, 0.6579, 0.4598], ["O", "2i", 0.1602, 0.2257, 0.7758], ["O", "2i", 0.4122, 0.0832, 0.6297], ["O", "2i", 0.4732, 0.0622, 0.8605], ["Cl", "2i", 0.4039, 0.5692, 0.1668]], "relaxed_in": "r²SCAN+rVV10", "starting_structure": "a measured one from the Crystallography Open Database"}, "ground_state": {"method": "r²SCAN+rVV10", "program": "dft", "energy_above_hull_meV_per_atom": 261, "magnetic_order": "none"}, "notes_on_the_results": {"notes": ["Without the coupling, neither edge is a threefold level that lies clear of the other bands, so no split-off energy is given.", "The remaining notes are on the crystal's structure and ground state.", "Its volume ends 7% smaller than in the measured structure from which it began. The calculation leaves out thermal and zero-point expansion."]}, "run_times": {"this_property": ["r²SCAN single point, 2 runs (52 atoms): 5 s (24 k-points) and 26 s (72 k-points) on 16 vCPUs.", "r²SCAN single point with band energies, 2 runs (52 atoms, 24 k-points): 11 s (bands at 52 k-points) and 44 s (bands at 109 k-points) on 16 vCPUs.", "r²SCAN+SOC single point with band energies (52 atoms, 24 k-points, with a search for the band edges over many further k-points): 18 s on 16 vCPUs (AMD EPYC).", "Together these used 28 vCPU-minutes."]}}